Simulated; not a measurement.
{"formula": "Pd5AgBi", "space_group": "P4/mmm", "property": "relaxed structure and formation energy", "method": {"name": "r²SCAN", "program": "dft", "known_error": "On alloys and other crystals with few anions or none in our tests, it missed measured formation enthalpies by 0.05 eV per atom and volumes by 1.5% on average. Its competing phases and elements may have used any of our builds. Put on one zero, their energies agreed within 0.13 meV per atom in nine of ten, but about one magnetic run in fifty ended in another state."}, "notes": ["A learned potential took the relaxation's first steps, and DFT finished it. No distortion of lower symmetry was looked for, except any that an order of spins or orbitals brings, so the crystal may be unstable against one.", "The values with spin–orbit coupling rest on a further run, with no atom moved. All the others leave it out. In our tests on four compounds of Pb, formation energies lay 0.12 eV per atom below measured enthalpies on average without the coupling, and 0.03 below with it.", "The hull is built from a list of measured and predicted phases of these elements, in the same method. Most of those were relaxed by a learned potential and then loosely by DFT, which in a few left the potential's cell as it was.", "In our tests the cohesive energies of 22 transition metals missed by 0.4 eV per atom on average, and a compound carries its elements' errors in proportion.", "Without spin–orbit coupling, which lowers free atoms of Tl, Pb, Bi and Po, the cohesive energy is too high.", "The states at the Fermi level are averaged over about 0.1 eV.", "A label such as Pd1 counts that element's sites, in the structure's order.", "The formation energy is relative to fcc Pd (ferromagnetic in r²SCAN, unlike the real metal; the moments lower that metal by about 10 meV per Pd atom), fcc Ag and rhombohedral Bi.", "Our list of phases has no other structure of this formula, so none was compared."], "structure": {"cell": {"a": 3.979, "c": 7.783}, "sites": [["Pd", "1a", 0, 0, 0], ["Pd", "4i", 0, 0.5, 0.2559], ["Ag", "1c", 0.5, 0.5, 0], ["Bi", "1b", 0, 0, 0.5]], "relaxed_in": "r²SCAN", "before_relaxation": {"source": "a calculated one from the Alexandria database", "space_group": "P4/mmm", "cell": {"a": 4.006, "c": 7.908}, "sites": [["Pd", "1a", 0, 0, 0], ["Pd", "4i", 0, 0.5, 0.2563], ["Ag", "1c", 0.5, 0.5, 0], ["Bi", "1b", 0, 0, 0.5]]}}, "values": {"formation_energy_eV_per_atom": -0.118, "energy_above_hull_meV_per_atom": 62, "cohesive_energy_eV_per_atom": 3.78, "band_gap_eV": 0.0, "states_at_fermi_level_per_eV_per_atom": 0.55, "unenhanced_sommerfeld_coefficient_mJ_per_K2_per_mol_of_atoms": 1.29, "density_g_per_cm3": 11.44, "volume_Å3_per_atom": 17.61, "magnetic_order": "none", "formation_energy_with_spin_orbit_eV_per_atom": -0.092, "band_gap_with_spin_orbit_eV": 0.0, "states_at_fermi_level_with_spin_orbit_per_eV_per_atom": 0.57, "dimensions_of_bonding": 3, "is_polar": false, "nearest_neighbours_Å": {"Pd–Bi": 2.75, "Pd–Ag": 2.81}, "neighbours": {"Pd1": "4 Ag at 2.81 Å and 8 Pd at 2.82 Å [cuboctahedron]", "Pd2": "2 Bi at 2.75 Å, 6 Pd (4 at 2.81 and 2 at 2.82 Å) and 2 Ag at 2.82 Å", "Ag": "12 Pd (4 at 2.81 and 8 at 2.82 Å) [cuboctahedron]", "Bi": "8 Pd at 2.75 Å [distorted cube]"}, "shortest_distances_of_other_pairs_Å": {"Ag–Ag": 3.98, "Bi–Bi": 3.98}, "lowest_mixture_of_other_formulas": [{"formula": "Pd5Ag2Bi", "space_group": "I4/mmm", "share_of_atoms": 0.571, "formation_energy_eV_per_atom": -0.169, "structure_is_from": "Alexandria"}, {"formula": "Pd5Bi", "space_group": "C2/m", "share_of_atoms": 0.429, "formation_energy_eV_per_atom": -0.195, "structure_is_from": "Alexandria"}], "energy_above_that_mixture_meV_per_atom": 62}, "notes_on_the_results": {"notes": ["The relaxed crystal is itself among the listed phases, one built by analogy.", "No lower state came from starting with parallel spins."]}, "run_times": {"relaxation_and_ground_state": ["The learned potential PET-MAD, first guess at the structure, which DFT may not use (7 atoms): 13 s on 4 vCPUs (Intel Xeon).", "r²SCAN single point, 5 runs (7 atoms): from 6 s (294 k-points, light settings) to 12 s (810 k-points) on 4 vCPUs (AMD EPYC), summing to 44 s.", "r²SCAN relaxation (7 atoms, 294 k-points, 6 steps): 15 s on 4 vCPUs (AMD EPYC).", "r²SCAN relaxation (7 atoms, 810 k-points, 5 steps): 10 s on 16 vCPUs (AMD EPYC).", "r²SCAN single point with band energies (7 atoms, 384 k-points, bands at 186 k-points): 13 s on 4 vCPUs (AMD EPYC).", "r²SCAN single point with density of states (7 atoms, 144 k-points, 1,152-point k-mesh for the density of states): 13 s on 4 vCPUs (AMD EPYC).", "r²SCAN+SOC single point with density of states (7 atoms, 144 k-points, 1,152-point k-mesh for the density of states): 17 s on 16 vCPUs (AMD EPYC).", "Together these used 14 vCPU-minutes."]}}